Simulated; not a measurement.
{"formula": "SrLaMnN4", "space_group": "P2_1/m", "property": "refractive index and optical absorption", "method": {"name": "r²SCAN by independent particles, moved to HSE06's gap, without excitons, local fields, phonons or spin–orbit coupling", "program": "dft", "known_error": "In our tests on 54 crystals with direct gaps over 1.2 eV, it missed the refractive index measured below the gap by 3% on average, while Abbe numbers were about a quarter too high, and absorption near the edge was often only half the measured."}, "notes": ["r²SCAN misplaces the f levels of La, so the transitions from or to them are unreliable.", "The onsets share the error of HSE06's gap. In our tests on eight compounds of Cr, Fe, Co or Ni without moments, HSE06's gap was always wider than the measured one, by 0.5 to 2.3 eV, about as much as it lay above plain r²SCAN's.", "Coordinates of k are in the reciprocal axes of the conventional cell.", "The remaining notes are on the crystal's structure and ground state.", "The gap in r²SCAN is typically 20 to 30% too narrow, by our tests."], "structure": {"cell": {"a": 5.777, "b": 5.438, "c": 7.274, "beta": 106.37}, "sites": [["Sr", "2e", 0.2195, 0.25, 0.4404], ["La", "2e", 0.2683, 0.25, 0.9588], ["Mn", "2e", 0.7169, 0.25, 0.7927], ["N", "2e", 0.8702, 0.25, 0.0278], ["N", "2e", 0.9188, 0.25, 0.6643], ["N", "4f", 0.4627, 0.5048, 0.2504]], "relaxed_in": "r²SCAN", "starting_structure": "a calculated one from the Alexandria database"}, "values": {"refractive_index_at_long_wavelengths": 2.64, "electronic_permittivity": 6.95, "refractive_index_at_589_nm": 3.04, "refractive_index_at_589_nm_by_polarisation": {"at 32° from c": 2.9, "along b": 3.1, "at 15° from a": 3.13}, "birefringence_at_long_wavelengths": 0.156, "birefringence_at_589_nm": 0.232, "abbe_number": null, "onset_of_direct_absorption_at_1_per_μm_eV": 2.23, "onset_above_band_gap_eV": 0.12, "onset_of_direct_absorption_at_10_per_μm_eV": 2.47, "direct_absorption_at_589_nm_per_μm": 0, "efficiency_of_an_ideal_solar_cell_0.5_μm_thick_by_direct_absorption_percent": 17.3}, "ground_state": {"method": "r²SCAN", "program": "dft", "energy_above_hull_meV_per_atom": 71, "magnetic_order": "none"}, "notes_on_the_results": {"notes": ["Every transition is moved up by 0.70 eV, which makes the least direct gap 2.15 eV, as in HSE06. The band gap in HSE06 is 2.11 eV, and without phonons nothing is absorbed between the two.", "The transition across r²SCAN's least direct gap, at a point near k = (0.22, 0, 0.01), is weak: its Kane energy 2|p|²/m is 0.04 eV, as a mean over polarisations. The first transition at that point whose mean Kane energy is 1 eV or more lies 1.54 eV higher.", "Some polarisation reaches 1 per μm at 2.17 eV, and at 2.41 eV all of them do, a spread of 0.24 eV. The first polarisation lies along b and the last at 33° from a, 90° apart.", "Up to 9 eV, the mean ε₂, smoothed by 0.1 eV, has peaks of 6.7 at 3.0 eV, 8.6 at 6.2 eV and 5.5 at 8.0 eV.", "The mean index rises by 0.4061 from 656 to 486 nm, for an Abbe number of 5.0, which doesn't count, since the crystal absorbs at or near those wavelengths.", "Sunlight (AM1.5G) offers 12.3 mA/cm² above the band gap of 2.11 eV, of which a film 500 nm thick on a mirror, with no reflection at its front, absorbs 10.4. With only the radiative loss of a perfect absorber with that gap, a film's efficiency would be 17.3%."]}, "run_times": {"this_property": ["HSE06 single point with band energies (14 atoms, 80 k-points, bands at 10 k-points): 41 s on 16 vCPUs (AMD EPYC).", "r²SCAN single point with independent-particle optics, 2 runs (14 atoms, 72 k-points): 27 s (1 k-point for the optics, 63 empty bands) and 17 min (90 empty bands, k·p interpolation between the k-points) on 4 vCPUs (AMD EPYC).", "Together these used 80 vCPU-minutes."]}}